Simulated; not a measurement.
{"formula": "Zr2BCl2", "space_group": "R-3m", "property": "orbital make-up of the electronic states", "method": {"name": "r²SCAN+rVV10, with Löwdin's projections of the states", "program": "our DFT code", "known_error": "In our tests on 61 crystals, our DFT code and VASP agreed within 0.05 eV on a centre and 1 point on a share nine times in ten, but another choice of orbitals often changes a share by 10 to 60% of itself, and typically moves a centre by 0.1 eV, or by 0.3 for an early metal's d and 0.7 for a metal's p."}, "notes": ["Our DFT code projects the states on free atoms' orbitals, made orthogonal by Löwdin's method, and our own script averages over energy, so counts and shares are approximate.", "A shell's centre is the mean energy of the middle 80% of its filled states, over all its element's atoms, and its marks are the means around their 10% and 90% points. Its count includes its share of the bonds, so a formally empty shell has one too.", "Energies are from the Fermi level, and states are counted down to −17 eV. A shell may have gaps between its marks, so its centre is a mean and needn't be a level. Weight in a distant band can pull a mark far out, and the centre too.", "Densities of states are of both spins, and are converged to about 5%, except beside narrow peaks and in dips. Those at the Fermi level are averaged over about 0.1 eV, so beside a steep edge they take in its tail.", "The rest of the states lies in shells that aren't named, such as most elements' outer s, or in no orbital, as between the atoms. Most metals' empty p shells aren't projected on, so their neighbours' counts and shares take in part of that weight."], "values": {"filled_shells": {"Zr 4d": {"electrons_per_atom": 2.7, "centre_eV": -2.94, "lower_mark_eV": -6.5, "upper_mark_eV": -0.8}, "B 2p": {"electrons_per_atom": 2.6, "centre_eV": -2.06, "lower_mark_eV": -3.4, "upper_mark_eV": -1.2}, "Cl 3p": {"electrons_per_atom": 5.3, "centre_eV": -5.47, "lower_mark_eV": -6.6, "upper_mark_eV": -4.2}}, "states_at_the_fermi_level_per_eV_per_atom": 0.23, "mean_states_per_eV_per_atom_in_ranges_from_the_fermi_level": {"−1.5 to 0 eV": 0.25, "−0.3 to 0 eV": 0.21, "0 to 0.3 eV": 0.28, "0 to 1.5 eV": 0.28}, "shares_at_the_fermi_level_percent": {"Zr 4d": 79, "B 2p": 10, "Cl 3p": 9, "the rest": 2}, "states_at_the_fermi_level_per_eV_per_atom_of_its_element": {"Zr 4d": 0.44, "B 2p": 0.12, "Cl 3p": 0.048}}, "structure": {"cell": {"a": 3.501, "c": 27.117}, "sites": [["Zr", "6c", 0, 0, 0.3807], ["B", "3a", 0, 0, 0], ["Cl", "6c", 0, 0, 0.2221]], "relaxed_in": "r²SCAN+rVV10", "starting_structure": "a calculated one from the Alexandria database"}, "ground_state": {"method": "r²SCAN+rVV10", "program": "our DFT code", "energy_above_hull_meV_per_atom": 0, "magnetic_order": "none"}, "notes_on_the_results": {"notes": ["Within 1.5 eV of the Fermi level the density of states, per eV and atom and averaged over about 0.1 eV, is highest (0.51) at −1.30 eV. It stays above half of that from −2.93 to −1.12 eV, which reaches beyond those 1.5 eV. Within 1.5 eV of the Fermi level it is lowest (0.15) at −0.85 eV."]}, "run_times": {"this_property": ["Our DFT code, r²SCAN+rVV10 single point with density of states (5 atoms, 12×12×12 k-mesh, 22×22×22 k-mesh for the density of states): 20 s on 16 vCPUs (Intel Xeon)."]}}